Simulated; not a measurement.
{"formula": "HfZr2S6", "space_group": "C2/m", "property": "phonon spectrum", "method": {"name": "harmonic phonons by finite displacements in r²SCAN+rVV10", "program": "The DFT code for the forces and phonopy 4.13 for the interpolation, with our own scripts for the force constants and sums", "known_error": "In our tests of r²SCAN on insulators without moments, the highest optical frequency at Γ, without any longitudinal shift, was typically 1.3% from the measured one (91 crystals) and the entropy at 298 K 1.2% (62), with nine in ten within about 6 and 4%, but one soft polar mode was 30% too low."}, "notes": ["The force constants are from frozen waves at 6 distinct wavevectors, on a superlattice that is at least 7 Å across.", "The LO–TO splitting is from Born charges and ε∞ found by perturbation theory with r²SCAN.", "The optical frequencies at Γ are without the shift of the longitudinal modes.", "The sums over the modes are given whether or not the crystal survives to each temperature, and leave out anharmonicity and thermal expansion.", "An instability between the calculated wavevectors could be missed, as could a weak one to a uniform strain.", "The Debye temperature is that of a Debye spectrum with the same mean frequency, and can lie far from the usual one, which rests on the sound waves.", "The dispersion's lines are in the reciprocal axes of the conventional cell, and run from Γ up to the wave that doubles the primitive cell. A point with * is interpolated, which is least sure for the lowest branches, and can make a real mode imaginary. At ζ = 0 the longitudinal modes have their shift for that direction. On a superlattice under 10 Å across, a low mode with * can be off by half or more, as one was in our test of HfVGe.", "Wavevectors q are in the reciprocal axes of the conventional cell.", "The values leave out spin–orbit coupling.", "The remaining notes are on the crystal's structure and ground state.", "The gap in r²SCAN+rVV10 is typically 20 to 30% too narrow, by our tests."], "caution": "Some of these results are doubtful; see the notes after them.", "structure": {"cell": {"a": 13.339, "b": 3.659, "c": 8.639, "beta": 104.42}, "sites": [["Hf", "2a", 0, 0, 0], ["Zr", "4i", 0.3334, 0, 0.6676], ["S", "4i", 0.0283, 0, 0.3019], ["S", "4i", 0.3045, 0, 0.3626], ["S", "4i", 0.364, 0, 0.9728]], "relaxed_in": "r²SCAN+rVV10", "starting_structure": "a calculated one from the Alexandria database"}, "values": {"has_imaginary_modes": false, "highest_frequency_cm-1": 348, "optical_frequencies_at_gamma_cm-1": [60, 64, 83, 97, 141, 161, 166, 168, 195, 200, 248, 250, 251, 255, 259, 260, 293, 298, 307, 314, 323, 327, 327, 339], "highest_longitudinal_frequency_at_gamma_cm-1": 345, "frequencies_at_zone_boundary_cm-1": {"q = (1, 0, 1/2)": [27, 27, 50, 65, 67, 83, 98, 145, 166, 170, 173, 198, 202, 246, 248, 255, 256, 257, 261, 284, 289, 314, 316, 321, 328, 348, 348], "q = (0, 0, 1/2)": [32, 37, 51, 61, 64, 86, 101, 104, 176, 177, 180, 206, 247, 253, 253, 256, 260, 261, 280, 299, 312, 318, 319, 322, 328, 332, 337], "q = (1, 0, 0)": [44, 52, 54, 65, 67, 85, 102, 103, 180, 181, 183, 208, 244, 251, 253, 255, 261, 263, 279, 282, 297, 314, 318, 318, 330, 334, 343], "q = (1/2, 1/2, 0)": [58, 66, 67, 93, 112, 134, 156, 185, 189, 206, 233, 233, 245, 246, 249, 253, 254, 264, 280, 291, 294, 306, 318, 318, 325, 330, 333], "q = (1/2, 1/2, 1/2)": [59, 67, 69, 94, 112, 135, 157, 188, 189, 208, 232, 233, 244, 244, 248, 255, 256, 264, 279, 288, 293, 308, 317, 322, 326, 329, 332]}, "dispersion_cm-1": {"(ζ, 0, 0)": {"ζ = 0": [0, 0, 0, 60, 65, 83, 97, 144, 161, 168, 195, 200, 248, 250, 251, 255, 259, 260, 265, 293, 298, 307, 314, 325, 327, 339, 345], "ζ = 1/2*": [28, 34, 48, 53, 68, 76, 100, 126, 168, 178, 192, 204, 246, 249, 250, 255, 257, 259, 276, 285, 305, 311, 316, 324, 326, 336, 345], "ζ = 1": [44, 52, 54, 65, 67, 85, 102, 103, 180, 181, 183, 208, 244, 251, 253, 255, 261, 263, 279, 282, 297, 314, 318, 318, 330, 334, 343]}, "(0, ζ, 0)": {"ζ = 0": [0, 0, 0, 60, 65, 83, 97, 141, 166, 168, 195, 200, 248, 250, 251, 255, 259, 260, 293, 298, 307, 314, 323, 327, 327, 334, 339], "ζ = 1/2*": [58, 66, 67, 97, 108, 134, 156, 185, 190, 216, 217, 236, 246, 247, 248, 253, 258, 262, 284, 285, 297, 306, 317, 318, 326, 330, 332], "ζ = 1": [44, 52, 54, 65, 67, 85, 102, 103, 180, 181, 183, 208, 244, 251, 253, 255, 261, 263, 279, 282, 297, 314, 318, 318, 330, 334, 343]}, "(0, 0, ζ)": {"ζ = 0": [0, 0, 0, 60, 65, 83, 97, 144, 161, 168, 195, 200, 248, 250, 251, 255, 259, 260, 293, 295, 298, 313, 314, 327, 327, 339, 341], "ζ = 1/4*": [18, 30, 48, 49, 67, 75, 100, 129, 167, 173, 190, 203, 247, 249, 251, 258, 260, 262, 284, 296, 306, 315, 318, 325, 327, 336, 340], "ζ = 1/2": [32, 37, 51, 61, 64, 86, 101, 104, 176, 177, 180, 206, 247, 253, 253, 256, 260, 261, 280, 299, 312, 318, 319, 322, 328, 332, 337]}}, "density_of_states": {"bin_width_cm-1": 20, "percent_of_modes": [0, 1, 5, 8, 4, 3, 3, 3, 5, 4, 5, 7, 12, 7, 8, 15, 9, 1]}, "mean_frequency_cm-1": 218, "mean_frequency_by_element_cm-1": {"Hf": 110, "Zr": 156, "S": 256}, "debye_temperature_of_the_mean_frequency_K": 418, "widest_gap_cm-1": 0, "zero_point_energy_meV_per_atom": 40.5, "vibrational_free_energy_meV_per_atom": {"50 K": 40, "100 K": 37, "200 K": 22, "298 K": -3, "600 K": -120, "1000 K": -334}, "vibrational_entropy_J_per_K_mol_atoms": {"50 K": 2.9, "100 K": 8.5, "200 K": 19.9, "298 K": 28.4, "600 K": 44.9, "1000 K": 57.4}, "isochoric_heat_capacity_J_per_K_mol_atoms": {"50 K": 5.0, "100 K": 12.2, "200 K": 20.0, "298 K": 22.5, "600 K": 24.3, "1000 K": 24.7}, "isochoric_specific_heat_at_298_K_J_per_g_K": 0.365, "mean_on_site_force_constant_N_per_m": {"Hf": 184, "Zr": 176, "S": 132}, "rms_displacement_along_one_axis_at_298_K_Å": {"Hf": 0.092, "Zr": 0.097, "S": 0.089}, "rms_displacement_along_one_axis_at_0_K_Å": {"Hf": 0.035, "Zr": 0.041, "S": 0.049}, "rms_displacement_by_axis_at_298_K_Å": {"Hf": {"a": 0.109, "b": 0.076, "c": 0.098}, "Zr": {"a": 0.117, "b": 0.076, "c": 0.106}, "S": {"a": 0.094, "b": 0.083, "c": 0.091}}}, "ground_state": {"method": "r²SCAN+rVV10", "program": "dft", "energy_above_hull_meV_per_atom": 1, "magnetic_order": "none"}, "notes_on_the_results": {"notes": ["The zone's boundary is listed only where a wave doubles the cell. The softest mode there has 36% of its kinetic energy on Hf, 33% on Zr and 31% on S, and moves the atoms mostly along b.", "The spectrum has no gap wider than 6 cm⁻¹.", "The displacements are rough, since they rest on long waves that slide layers, chains or molecules past one another."]}, "run_times": {"this_property": ["r²SCAN+rVV10 single point, 81 runs: from 10 s (9 atoms, 168 k-points) to 48 s (18 atoms, 84 k-points) on 16 vCPUs, summing to 26 min.", "r²SCAN DFPT permittivity and Born charges with their ground state (9 atoms, 120 k-points, further k-points of its own for the field's response): 29 s on 16 vCPUs (AMD EPYC).", "phonopy, phonon spectrum and thermal properties from given force constants (9 atoms): 3 s on 4 vCPUs (AMD EPYC).", "phonopy, phonon density of states from given force constants (9 atoms): 2 s on 4 vCPUs (AMD EPYC).", "phonopy, phonon dispersion from given force constants (9 atoms): 1 s on 4 vCPUs (AMD EPYC).", "Together these used 6.9 vCPU-hours."]}}